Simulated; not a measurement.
{"formula": "Sc6IrZn3", "space_group": "P2_1/m", "property": "plasma frequency and Fermi velocity", "method": {"name": "r²SCAN", "program": "The DFT code and BoltzTraP2 26.3.1", "known_error": "In our tests on 28 metals, its plasma frequencies missed the measured ones by 13% in the median and were mostly too high, most of all in the magnets Fe and FeSn, at 1.7 and 2.6 times the measured."}, "notes": ["BoltzTraP2 interpolated the bands from 385 irreducible k-points. The sums over the Fermi surface are at 300 K, without spin–orbit coupling. The plasma frequency is Drude's, unscreened. All electrons are taken to have one mean free path λ, which isn't calculated. Correlations that make electrons heavier are left out.", "These are the figures of the magnetic order that is given, and can change much with that order."], "caution": "The crystal's structure or ground state is in some doubt; see the notes after the results.", "structure": {"cell": {"a": 8.257, "b": 4.729, "c": 10.356, "beta": 108.25}, "sites": [["Sc", "2e", 0.0307, 0.25, 0.4103], ["Sc", "2e", 0.2635, 0.25, 0.0012], ["Sc", "2e", 0.3735, 0.25, 0.3392], ["Sc", "2e", 0.3852, 0.25, 0.6335], ["Sc", "2e", 0.6562, 0.25, 0.1777], ["Sc", "2e", 0.8329, 0.25, 0.8333], ["Ir", "2e", 0.5421, 0.25, 0.9016], ["Zn", "2e", 0.0944, 0.25, 0.7178], ["Zn", "2e", 0.7278, 0.25, 0.528], ["Zn", "2e", 0.9829, 0.25, 0.1303]], "relaxed_in": "r²SCAN", "starting_structure": "a calculated one from the Alexandria database"}, "values": {"plasma_frequency_eV": 1.66, "rms_fermi_velocity_1e5_m_per_s": 1.81, "resistivity_times_mean_free_path_1e-16_ohm_m2": 36.2, "lowest_plasma_frequency_eV": 1.44, "highest_plasma_frequency_eV": 1.87, "resistivity_times_mean_free_path_along_best_axis_1e-16_ohm_m2": 29.8, "resistivity_times_mean_free_path_along_worst_axis_1e-16_ohm_m2": 45.9, "spin_polarisation_of_current_percent": 10}, "ground_state": {"method": "r²SCAN", "program": "dft", "energy_above_hull_meV_per_atom": 56, "magnetic_order": "ferromagnetic", "kind_of_order_is_decided_in_this_method": false}, "notes_on_the_results": {"notes": ["The plasma frequency is 1.87 eV at 13° from the normal to the bc plane, 1.62 along b and 1.44 at 13° from c, with a root mean square of 1.66.", "The resistivity times λ is 29.8 × 10⁻¹⁶ Ω m² at 10° from the normal to the bc plane, 36.3 along b and 45.9 at 10° from c, with a harmonic mean of 36.2.", "The mean plasma frequency is 1.23 eV for the majority spin and 1.11 eV for the minority spin, which add in squares. In these sums the two spins have 0.43 and 0.18 states per eV and atom, with root-mean-square velocities of 1.60 and 2.22 × 10⁵ m/s. With one relaxation time, the current's spin polarisation is 10%, in favour of the majority spin.", "The remaining notes are on the crystal's structure and ground state.", "The magnetic order is undecided, since the lowest states are too close to rank with confidence. DFT often gives a metal weak moments that the real one lacks, so this one's may not be real."]}, "run_times": {"this_property": ["r²SCAN single point with band energies, 5 runs (20 atoms, 240 k-points, spin-polarised): from 68 s (bands at 63 k-points) to 3.5 min (bands at 385 k-points) on 16 vCPUs, summing to 10 min.", "BoltzTraP2, band interpolation and Boltzmann transport, 3 runs (20 atoms): from 5 s (24 bands, 155 irreducible k-points) to 7 s (24 bands, 385 irreducible k-points) on 4 vCPUs (AMD EPYC), summing to 18 s.", "Together these used 2.7 vCPU-hours."]}}